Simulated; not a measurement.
{"formula": "Ba2YbCu3O7", "space_group": "Pmmm", "property": "band gap", "method": {"name": "HSE06, without phonons or spin–orbit coupling", "program": "dft", "known_error": "In our tests HSE06 left no gap in two magnets that are measured to have one of about 1 eV or more."}, "notes": ["The calculation keeps the crystal's symmetry, so it could miss a gap that needs orbitals or charges to order, or atoms to pair.", "The remaining notes are on the crystal's structure and ground state.", "r²SCAN binds trivalent Yb too weakly, by about 0.6 eV for each Yb atom beyond its usual error, and divalent YbCl₂ by 0.4, in our tests against measurement. It also puts Yb's filled 4f levels too high, which narrows the gap of a compound of divalent Yb or closes it. r²SCAN binds monovalent Cu in oxides too weakly against divalent Cu and the metal, by about 0.1 eV for each Cu atom in our test against measurement. So it makes Cu₂O unstable against CuO and Cu, though the real one is stable.", "r²SCAN can give a metal moments that are too large, or that the real one lacks, and can choose the wrong order."], "caution": "Some of these results are doubtful; see the notes after them.", "structure": {"cell": {"a": 3.801, "b": 3.858, "c": 11.616}, "sites": [["Ba", "2q", 0, 0, 0.3173], ["Yb", "1a", 0, 0, 0], ["Cu", "1h", 0.5, 0.5, 0.5], ["Cu", "2t", 0.5, 0.5, 0.1427], ["O", "1d", 0.5, 0, 0.5], ["O", "2r", 0, 0.5, 0.1197], ["O", "2s", 0.5, 0, 0.12], ["O", "2t", 0.5, 0.5, 0.3406]], "relaxed_in": "r²SCAN", "starting_structure": "a calculated one from the Open Quantum Materials Database"}, "values": {"band_gap_eV": 0.0}, "ground_state": {"method": "r²SCAN", "program": "dft", "energy_above_hull_meV_per_atom": 9, "band_gap_eV": 0.0, "band_gap_with_spin_orbit_eV": 0.0, "magnetic_order": "antiferromagnetic"}, "notes_on_the_results": {"notes": ["HSE06's result is from a start with a U on the d or f orbitals (but none in the result), which ends 3 meV per atom below the usual start, with no atom moved.", "The moments change markedly in HSE06: one on Yb is 0.98 μB and has turned over, against 0.88 μB in r²SCAN.", "The remaining notes are on the crystal's structure and ground state.", "With an open 4f shell on Yb, the crystal may really have a gap: in our tests r²SCAN left none in NaYbS₂, to which HSE06 gave 2.2 eV.", "Spin–orbit coupling takes the ground state's density of states at the Fermi level from 0.20 to 0.13 per eV per atom."]}, "run_times": {"this_property": ["HSE06 single point with band energies, 2 runs (26 atoms, 75 k-points, bands at 11 k-points, spin-polarised): 29 min each on 32 vCPUs (AMD EPYC).", "PBEsol+U single point (26 atoms, 8 k-points, spin-polarised): 73 s on 4 vCPUs (AMD EPYC).", "HSE06 single point, with its SCF unconverged (26 atoms, 75 k-points, spin-polarised): 3.6 min on 16 vCPUs (AMD EPYC).", "HSE06 single point (26 atoms, 75 k-points, spin-polarised): 45 min on 16 vCPUs (AMD EPYC).", "Together these used 44 vCPU-hours."]}}